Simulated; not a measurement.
{"formula": "La2Ni3RuP4", "space_group": "P-4m2", "property": "Mössbauer parameters", "of": {"nucleus": "99Ru"}, "method": {"name": "r²SCAN", "program": "dft", "known_error": "In our tests its isomer shifts missed 11 measured ones by 0.06 mm/s on average, of a range of 1.9."}, "notes": ["The parameters are for atoms at rest. Velocities are for the γ ray of 89.4 keV. The coupling is eQVzz, for the excited level's tabulated quadrupole moment Q of +231 mb (Stone, IAEA, INDC(NDS)-0833, 2021).", "The hyperfine field rests on the calculated magnetic order, leaves out its orbital and dipolar parts, which can be as large, and isn't given as a value. In our tests on two oxides, with parallel spins, it was 0.9 and 2.9 times the measured one.", "The isomer shift is against Ru metal, from the density at the nucleus by a straight line that is fitted to the measured shifts of 11 sites. Four of those are complex ions, which we calculated in salts of our own choice. We haven't compared this nucleus's calculated couplings with measured ones.", "The gradients are those of the magnetic state, whose order, uneven filling of the orbitals or slight distortion can give a site a gradient or an asymmetry that the structure's symmetry forbids.", "The gradient at Ru depends on how its open d shell is filled, which spin–orbit coupling, left out here, can change. In our tests on four salts of Fe with nearly degenerate d orbitals, the splittings were mostly 1.6 to 3 times too large."], "caution": "The crystal's structure or ground state is in some doubt; see the notes after the results.", "values": {"sites": {"Ru": {"isomer_shift_mm_per_s": -0.43, "quadrupole_coupling_mm_per_s": -0.62, "Vzz_1e21_V_per_m2": -7.95, "asymmetry": 0, "Vzz_axis": "along c", "contact_hyperfine_field_T": null}}}, "structure": {"cell": {"a": 4.085, "c": 9.446}, "sites": [["La", "2g", 0, 0.5, 0.2594], ["Ni", "1a", 0, 0, 0], ["Ni", "2g", 0, 0.5, 0.6081], ["Ru", "1b", 0.5, 0.5, 0], ["P", "1c", 0.5, 0.5, 0.5], ["P", "1d", 0, 0, 0.5], ["P", "2g", 0, 0.5, 0.8669]], "relaxed_in": "r²SCAN", "starting_structure": "a calculated one from the Alexandria database"}, "ground_state": {"method": "r²SCAN", "program": "dft", "energy_above_hull_meV_per_atom": 61, "magnetic_order": "ferromagnetic", "kind_of_order_is_decided_in_this_method": false}, "notes_on_the_results": {"notes": ["At Ru the calculation gives a contact hyperfine field of −1.5 T, counted as positive along the crystal's net spin moment.", "By Löwdin's projections, Ru's d orbitals hold 7.46 electrons, and dxy + dx²−y² − (dxz + dyz)/2 − dz² is −0.17, with z along the axis of Vzz. These counts move charge from anions to cations, so they compare only between sites with like neighbours, and to about 0.03 electron. A positive imbalance makes Vzz more positive, but uneven p orbitals, which aren't counted, often outweigh it.", "The remaining notes are on the crystal's structure and ground state.", "The magnetic order is undecided, since the lowest states are too close to rank with confidence. DFT often gives a metal weak moments that the real one lacks, so this one's may not be real."]}, "run_times": {"this_property": ["r²SCAN single point with electric field gradients, 2 runs (10 atoms, spin-polarised): 49 s (1,210 k-points) and 1.7 min (2,352 k-points) on 16 vCPUs (AMD EPYC).", "r²SCAN single point (10 atoms, 576 k-points, spin-polarised): 34 s on 16 vCPUs (AMD EPYC).", "Together these used 49 vCPU-minutes."]}}